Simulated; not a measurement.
{"formula": "MnPuO4(OH)2", "space_group": "Cm", "property": "effective masses", "method": {"name": "r²SCAN without spin–orbit coupling or phonons, as the bare bands' conductivity masses, averaged over each edge's carriers at 300 K", "program": "The DFT code and BoltzTraP2 26.3.1", "known_error": "We have no test on magnets or on f bands, whose masses depend strongly on the functional."}, "notes": ["A carrier's mass is the harmonic mean over directions.", "The distance to the next band is the least at one k-point, among the states within 0.1 eV of the edge.", "A density-of-states mass is that of one band with both spins which would hold as many carriers.", "The moments are held in their order, which a real crystal may have lost at 300 K. Another order, even of nearly the same energy, can halve or double a heavy mass.", "In reality an actinide's 5f bands are much changed by spin–orbit coupling and by correlation, which are left out, so the figures for any edge that is made of them are only a rough guide.", "Coordinates of k are in the reciprocal axes of the conventional cell.", "The remaining notes are on the crystal's structure and ground state.", "A partly filled 5f shell has several states in r²SCAN, and a calculation can end in one that is up to 0.1 eV per atom above the lowest, with another gap and another ranking of the magnetic orders.", "r²SCAN puts the filled 5f levels of plutonium too high and the empty ones too low, so the real gap may be much wider than r²SCAN's, as it was by 1.5 to 2 eV in our tests of three dioxides.", "r²SCAN can choose the wrong magnetic order, or give one to a crystal that really has none."], "caution": "Some of these results are doubtful; see the notes after them.", "values": {"electron_mass_mₑ": 1.4, "electron_masses_by_direction_mₑ": {"at 5° from the normal to the bc plane": 0.56, "along b": 5.0, "at 5° from c": 9.2}, "electron_density_of_states_mass_mₑ": 3.0, "effective_density_of_conduction_states_at_300_K_per_cm3": 1.3e+20, "conduction_bottom_at": "near k = (0.47, 0, 0.01)", "distance_to_the_next_conduction_band_of_its_spin_eV": 0.35, "distance_to_the_conduction_bottom_of_the_other_spin_eV": 0.88, "hole_mass_mₑ": 1.6, "hole_masses_by_direction_mₑ": {"along b": 1.0, "at 4° from c": 1.3, "at 4° from the normal to the bc plane": 8.1}, "hole_density_of_states_mass_mₑ": 2.5, "effective_density_of_valence_states_at_300_K_per_cm3": 9.8e+19, "valence_top_at": "near k = (0, 0.49, 0.5)", "distance_to_the_next_valence_band_of_its_spin_eV": 0.27, "distance_to_the_valence_top_of_the_other_spin_eV": 0.53}, "structure": {"cell": {"a": 8.675, "b": 5.652, "c": 5.324, "beta": 123.8}, "sites": [["Mn", "2a", 0, 0, 0], ["Pu", "2a", 0.5012, 0, 0.4742], ["O", "2a", 0.2471, 0, 0.3485], ["O", "2a", 0.757, 0, 0.6222], ["O", "4b", 0.0755, 0.235, 0.8264], ["O", "4b", 0.4279, 0.2665, 0.1495], ["H", "4b", 0.2161, 0.2451, 0.9574]], "relaxed_in": "r²SCAN", "starting_structure": "a calculated one from the Alexandria database"}, "ground_state": {"method": "r²SCAN", "program": "dft", "energy_above_hull_meV_per_atom": 119, "magnetic_order": "ferromagnetic", "kind_of_order_is_decided_in_this_method": false}, "notes_on_the_results": {"notes": ["HSE06 puts the valence top at Γ, so the holes' masses may differ from these.", "The gap of these bands, 0.59 eV, is well under HSE06's, 1.78, so their edges may be other states than the real ones, or have other shapes.", "The real crystal may be a metal, without these band edges.", "The remaining notes are on the crystal's structure and ground state.", "The ground state's moments on plutonium are the spins alone, without the orbital moments that spin–orbit coupling brings. The real moments on plutonium, and their order, may be quite different, or they may vanish.", "The magnetic order is undecided, since the lowest states are too close to rank with confidence.", "The gap depends on the order: in r²SCAN and on the same k-points, another state, with opposed spins and no net moment, has a gap that is 0.38 eV wider."]}, "run_times": {"this_property": ["r²SCAN single point with band energies, 6 runs (10 atoms, 384 k-points, spin-polarised): from 33 s (bands at 320 k-points) to 2.0 min (bands at 297 k-points) on 16 vCPUs, summing to 7.1 min.", "BoltzTraP2, band interpolation and Boltzmann transport (10 atoms, 4 bands, 678 irreducible k-points): 11 s on 4 vCPUs (AMD EPYC).", "Together these used 1.9 vCPU-hours."]}}